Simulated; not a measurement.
{"step": "cyclo[CH2CH2CH2CH2CH2CH2]* → cyclo[CH2CH2CH2CH2CH2CH]* + H*", "face": "Mo(111)", "about": "Part of a network of reactions for the thermal atomic layer deposition of Mo on itself. The slab was cut from the crystal at rev-vdW-DF2's lattice (a = 3.149 Å), and is 9.7 Å thick, with its lowest 50% of atoms held. In rev-vdW-DF2 its surface energy is 8% above that of the lowest face that was tried, (110). In rev-vdW-DF2's tests of this slab with Cl, CO and an adatom, a finer k-mesh than the energies' moved an energy of adsorption by up to 0.03 eV (1.5%), a wider cell (where the site was the same) by 0.010 eV (0.6%), and more held layers by 0.06 eV (3.7%), where the percentages are of those energies' mean size.", "method": "Plane-wave PAW DFT in our DFT code. rev-vdW-DF2 made the structures and vibrations, from starts that learned potentials proposed, and r²SCAN+rVV10, optB88-vdW and RPBE are single points on those structures. optB88-vdW is close kin to rev-vdW-DF2, so their agreement shows little, and RPBE has no dispersion, so it binds large fragments too weakly. A star marks what is adsorbed. Each fragment is alone in its cell on a clean face, where a film that grows is crowded and rough. Energies are electronic, with no zero-point energy unless they say so. The slab is Mo84, with its lowest 42 atoms held, in a cell of 1.20 nm² by 27.5 Å, with a dipole correction. Its k-mesh is 2×2 shifted for structures and 3×3 shifted for energies, which are extrapolated from a Gaussian smearing of 0.2 eV. Each energy had a search for lower electronic states. rev-vdW-DF2's also tested for a magnet, and the other methods have spin only where it found one. Wavenumbers are with the slab held still, so by the reduced mass the stretch of a bond to one of its atoms is too low, by up to about half where that atom is much the lighter. Reactants and products are each at their lowest found, and apart, from runs that aren't among those timed here. Free molecules and solids were relaxed in rev-vdW-DF2 too, in cells and meshes of their own, and each method has one cutoff for them and the slab. Atoms count as bonded within 1.22 times the sum of their covalent radii plus 0.1 Å, and hollows of different stacking aren't told apart.", "search": "The learned potential PET-MAD began 18 scans and 40 guesses with the bonds half made, and refined the lowest, which it also tried at 24 other places. Another learned potential climbed from 32 copies of the lowest tops. DFT tried 4 of the lowest paths, and a lower one may exist. Moves between sites and conformers are taken to be faster than the step. One calculator jumped between all these structures, which is the likely cause of any warning on its trajectory's energy.", "known_errors": ["Against 15 barriers of small molecules on Ru, Rh, Ir and NiAl, derived from measurements (three are those of functionals that match molecular beams, one of them RPBE), the mean absolute error was 0.41 eV (46% of the mean size) in rev-vdW-DF2, 0.50 (55%) in r²SCAN+rVV10, 0.35 (39%) in optB88-vdW and 0.16 (18%) in RPBE. On average rev-vdW-DF2 put the 7 from the gas 0.56 eV (77%) too low, the 5 splittings on the surface 0.29 eV (31%) too low and the 3 recombinations 0.28 eV (22%) too high. In rev-vdW-DF2, 29 differences between them of over 0.2 eV (0.87 on average) were 58% off, and 86% had the right sign. So rev-vdW-DF2 missed our pass mark (0.2 eV and 25%, with differences under 50% off and 85% right in sign). RPBE met it. Trends between faces are barely tested. No measured case had a halogen, a precursor or a large ligand, or was on Mo or a silicide.", "A random 162 steps were searched again on PET-MAD alone, about three times as hard and from another seed. In rev-vdW-DF2 its top was over 0.1 eV lower (about 14% of a typical barrier) in 24, and that much higher in 11. Only 10 of the lower ones were converged saddles that lead to the products, and those were at most 0.5 eV lower.", "As a test of the program alone, VASP made r²SCAN+rVV10 single points on the same structures for 1099 steps of smaller fragments without spin. Its barriers differed from our DFT code's by a mean 0.004 eV (0.6% of their mean size), and by at most 0.03."], "outcome": "The top is a saddle that was converged on DFT's forces, with a negative curvature along its mode. DFT relaxations from its two sides gave the structures before and after it. Those could stop at 0.05 eV/Å, so either may be a shelf and no true minimum.", "top_above_the_reactants_eV": {"rev-vdW-DF2": 0.57, "r²SCAN+rVV10": 0.59, "optB88-vdW": 0.64, "RPBE": 0.78, "range": "0.21 eV, 33% of their mean size (0.07 eV without RPBE)"}, "top_above_the_free_molecule_eV": {"rev-vdW-DF2": -0.03, "r²SCAN+rVV10": -0.16, "optB88-vdW": -0.05, "RPBE": 1.09, "range": "1.25 eV, 376% of their mean size (0.13 eV without RPBE)", "signs": "differ, but only by RPBE's"}, "reaction_energy_eV": {"rev-vdW-DF2": -0.3, "r²SCAN+rVV10": -0.47, "optB88-vdW": -0.21, "RPBE": 0.03, "range": "0.50 eV, 198% of their mean size (0.26 eV without RPBE)", "signs": "too near zero to tell"}, "rates": {"about": "By transition-state theory, at kT/h over the highest in free energy of the top and the two sides, with no tunnelling, diffusion or count of equivalent paths. Where two fragments meet, a constant is per site, and is to be multiplied by both coverages. The adsorbate's atoms vibrate harmonically on a rigid slab, with imaginary modes and those under 50 cm⁻¹ raised to that, which understates the entropy of what is loosely bound.", "°C": [200, 300, 400], "forward": {"rev-vdW-DF2_zero_point_change_to_the_top_eV": -0.19, "rev-vdW-DF2_prefactor_over_the_top_at_300_°C_per_s": "1.8e+12", "log10_rate_constant_per_s": {"rev-vdW-DF2": [8.1, 8.9, 9.4], "r²SCAN+rVV10": [7.9, 8.7, 9.3], "optB88-vdW": [7.4, 8.3, 8.9], "RPBE": [5.8, 7.0, 7.8], "range": [2.3, 1.9, 1.6], "range_without_RPBE": [0.7, 0.6, 0.5]}}, "backward": {"rev-vdW-DF2_zero_point_change_to_the_top_eV": -0.02, "rev-vdW-DF2_prefactor_over_the_top_at_300_°C_per_s": "2.8e+13", "log10_rate_constant_per_s": {"rev-vdW-DF2": [4.3, 5.9, 7.1], "r²SCAN+rVV10": [2.3, 4.3, 5.7], "optB88-vdW": [4.6, 6.2, 7.3], "RPBE": [5.5, 7.0, 8.0], "range": [3.2, 2.7, 2.3], "range_without_RPBE": [2.3, 1.9, 1.6]}}, "from_the_gas": {"about": "Of an ideal gas that is trapped at every collision, and then either leaves or takes this step, on 15 sites a nm².", "collisions_per_site_and_s_at_10_Pa": [8800.0, 8000.0, 7400.0], "log10_chance_per_collision": {"rev-vdW-DF2": [-1.1, -1.3, -1.4], "r²SCAN+rVV10": [-0.1, -0.3, -0.5], "optB88-vdW": [-0.9, -1.1, -1.2], "RPBE": [-12.9, -11.1, -9.7], "range": [12.8, 10.8, 9.2], "range_without_RPBE": [1.0, 1.0, 0.9]}}}, "in_rev-vdW-DF2": {"apart": {"cyclo[CH2CH2CH2CH2CH2CH2]*": "no bond to the slab", "cyclo[CH2CH2CH2CH2CH2CH]*": "C to 2 Mo; H to 1 Mo; C to 1 Mo (×2)", "H*": "H to 2 Mo"}, "along_the_path": {"before": {"eV_against_the_top_on_the_structures_mesh": -0.54, "parting_C4–H6_Å": 1.14, "bonded": "H to 1 Mo"}, "top": {"eV_against_the_top_on_the_structures_mesh": 0.0, "parting_C4–H6_Å": 1.6, "bonded": "C to 1 Mo; H to 2 Mo"}, "after": {"eV_against_the_top_on_the_structures_mesh": -0.37, "parting_C4–H6_Å": 2.56, "bonded": "C to 1 Mo; H to 3 Mo"}}, "at_the_top": {"bonds_to_the_slab_Å": {"C4–Mo(s)": [2.28], "H6–Mo(s)": [1.82, 2.05]}, "own_bonds_Å": {"C1–C4": 1.53, "C4–C7": 1.52, "C7–C10": 1.53, "C10–C13": 1.53, "C1–C16": 1.53, "C13–C16": 1.53}, "bader_charge_e": -0.38, "bader_charges_e": {"C1": 0.04, "C4": -0.21, "C7": 0.04, "C10": 0.04, "C13": 0.05, "C16": 0.04}, "work_function_eV": {"clean": 4.27, "with_it": 3.7}, "d_band_centre_of_the_bonded_atoms_when_clean_eV": -0.15, "largest_move_of_a_slab_atom_Å": 0.14, "wavenumbers_cm-1": "750i 35 46 58 85 128 185 249 308 400 427 463 610 631 759 789 817 847 852 900 938 1002 1011 1034 1061 1076 1095 1112 1203 1233 1237 1239 1289 1297 1298 1328 1332 1379 1387 1406 1413 1432 1608 2699 2720 2726 2872 2876 2911 2938 2940 2965 2973 2973", "structure_Å": "C1 0.00 0.00 3.02; H2 0.89 -0.33 2.46; H3 0.34 0.29 4.03; C4 -0.62 1.22 2.35; H5 0.12 2.07 2.35; H6 -1.25 0.50 1.07; C7 -1.92 1.67 3.02; H8 -1.68 2.05 4.03; H9 -2.37 2.50 2.46; C10 -2.91 0.52 3.15; H11 -3.82 0.85 3.67; H12 -3.23 0.21 2.12; C13 -2.30 -0.71 3.83; H14 -2.09 -0.47 4.89; H15 -3.03 -1.54 3.83; C16 -1.00 -1.15 3.15; H17 -0.55 -2.00 3.67; H18 -1.26 -1.50 2.12; Mo(s) -0.22 1.66 0.14; Mo(s) -1.90 -0.28 -0.72"}}, "notes": ["In RPBE the reactant lies above the free molecule at this structure, so that method's rates here mean little.", "No barrier was sought between the gas and its adsorbed state."], "run_times": ["a search for a fragment's poses with the learned potential PET-MAD (102 atoms): 473 s on 16 vCPUs (AMD EPYC).", "a search for a step's saddles with the learned potential PET-MAD (102 atoms): 775 s on 16 vCPUs (Intel Xeon).", "rev-vdW-DF2 search for a saddle and its ends in our DFT code, with the learned potential PET-MAD choosing the steps, 2 runs (102 atoms): 834 to 1,679 s each on 16 vCPUs (AMD EPYC).", "rev-vdW-DF2 relaxation of a slab in our DFT code (84 atoms): 71 s on 16 vCPUs (Intel Xeon).", "rev-vdW-DF2 single point on a slab in our DFT code, with a search for lower electronic states, 3 runs (84 to 102 atoms): 73 to 1,137 s each on 16 vCPUs (AMD EPYC, Intel Xeon).", "r²SCAN+rVV10 single point on a slab in our DFT code, with a search for lower electronic states, 2 runs (84 to 102 atoms): 220 to 249 s each on 16 vCPUs (AMD EPYC, Intel Xeon).", "optB88-vdW single point on a slab in our DFT code, with a search for lower electronic states, 2 runs (84 to 102 atoms): 70 to 238 s each on 16 vCPUs (AMD EPYC, Intel Xeon).", "RPBE single point on a slab in our DFT code, with a search for lower electronic states, 2 runs (84 to 102 atoms): 80 to 90 s each on 16 vCPUs (AMD EPYC).", "searches for saddles and their ends with a learned potential, and not DFT (102 atoms): 23 s on one shared H100.", "rev-vdW-DF2 force constants of an adsorbate by finite differences in our DFT code, 3 runs (102 atoms): 882 to 1,318 s each on 16 vCPUs (AMD EPYC, Intel Xeon)."]}